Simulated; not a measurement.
{"formula": "C11H6F5NO2", "space_group": "P-1", "property": "Bader charges", "method": {"name": "r²SCAN+rVV10, with Bader's analysis of the density", "program": "our DFT code", "known_error": "In our tests on over 100 crystals, our DFT code's and VASP's mean charges of an element differed by 0.01 e in the median, and by about 0.3 e at most, in perchlorates, where our DFT code's match a calculation with all the electrons."}, "notes": ["Sites are numbered by element in the order of the structure's list, and are given only where an element's atoms differ by 0.05 e or more.", "A Bader charge is not an oxidation state: in a salt it's usually smaller, and in an alloy it also counts how the atoms share the space.", "Our own script averages the atoms' charges, and gives any maximum of the density on a bond between two like atoms of a non-metal or metalloid to those atoms.", "The remaining notes are on the crystal's structure and ground state.", "In a crystal of molecules, the gap in r²SCAN+rVV10 was typically 35 to 45% narrower than by G₀W₀ in our tests."], "caution": "The crystal's structure or ground state is in some doubt; see the notes after the results.", "values": {"mean_charges_e": {"C": 0.55, "H": 0.17, "O": -1.23, "N": -1.26, "F": -0.67}, "charges_of_unlike_sites_e": {"C1": -0.02, "C2": -0.03, "C3": 0.02, "C4": 1.69, "C5": -0.01, "C6": 0.34, "C7": 0.0, "C8": 0.02, "C9": 0.34, "C10": 1.96, "C11": 1.7, "H1": 0.07, "H2": 0.05, "H3": 0.07, "H4": 0.08, "H5": 0.11, "H6": 0.66}, "mean_basin_volumes_Å3": {"C": 8.4, "H": 5.5, "O": 15.9, "N": 10.9, "F": 14.6}}, "structure": {"cell": {"a": 7.104, "b": 8.575, "c": 8.869, "alpha": 109.39, "beta": 91.31, "gamma": 95.18}, "sites": [["C", "2i", 0.1097, 0.3253, 0.2621], ["C", "2i", 0.1384, 0.4989, 0.3317], ["C", "2i", 0.135, 0.2454, 0.1013], ["C", "2i", 0.1735, 0.1444, 0.7326], ["C", "2i", 0.1961, 0.5969, 0.2421], ["C", "2i", 0.1919, 0.3446, 0.0106], ["C", "2i", 0.2247, 0.5196, 0.0799], ["C", "2i", 0.2874, 0.5826, 0.9588], ["C", "2i", 0.292, 0.4515, 0.8199], ["C", "2i", 0.3235, 0.0181, 0.7089], ["C", "2i", 0.375, 0.4643, 0.6744], ["H", "2i", 0.0693, 0.2509, 0.336], ["H", "2i", 0.1195, 0.557, 0.4582], ["H", "2i", 0.1147, 0.1115, 0.0513], ["H", "2i", 0.2226, 0.7304, 0.296], ["H", "2i", 0.3311, 0.7101, 0.9708], ["H", "2i", 0.4756, 0.6274, 0.5848], ["O", "2i", 0.4066, 0.6202, 0.6811], ["O", "2i", 0.4161, 0.3455, 0.5616], ["N", "2i", 0.2317, 0.3031, 0.8489], ["F", "2i", 0.0173, 0.0733, 0.7803], ["F", "2i", 0.1257, 0.1571, 0.5907], ["F", "2i", 0.2626, 0.8784, 0.5903], ["F", "2i", 0.3479, 0.9835, 0.844], ["F", "2i", 0.4894, 0.0786, 0.6745]], "relaxed_in": "r²SCAN+rVV10", "starting_structure": "a measured one from the Crystallography Open Database"}, "ground_state": {"method": "r²SCAN+rVV10", "program": "our DFT code", "energy_above_hull_meV_per_atom": 263, "magnetic_order": "none"}, "notes_on_the_results": {"notes": ["The basins leave out 5% of the cell, where the density is under 0.001 electrons per bohr³.", "The remaining notes are on the crystal's structure and ground state.", "Its volume ends 7% smaller and its cell's a ends 7% shorter than in the measured structure from which it began. The calculation leaves out thermal and zero-point expansion."]}, "run_times": {"this_property": ["Our DFT code, r²SCAN+rVV10 single point with Bader charges (50 atoms, 96 k-points): 47 s on 16 vCPUs (Intel Xeon)."]}}